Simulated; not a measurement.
{"formula": "MgAl2Se4", "space_group": "I-42m", "property": "infrared spectrum", "method": {"name": "r²SCAN+rVV10, from the harmonic vibrations at Γ and the Born charges, with the response to a field in r²SCAN", "program": "dft", "known_error": "In our tests of r²SCAN on 200 measured infrared and Raman lines of 41 crystals, half of the frequencies were within 1.6% and nine in ten within 7%, soft ones worst, but no intensity was compared with a measurement."}, "notes": ["By symmetry, the optical modes are 2A1 + 2B1, seen in Raman spectra alone; 3B2 + 5E, seen in both Raman and infrared spectra; and A2, seen in neither.", "Only a few kinds of bond are examined in naming a mode's motion, so it may also stretch others.", "The lines are at their harmonic, transverse frequencies. Stability away from Γ wasn't calculated. Intensities are areas, averaged over directions and for a mole of the formula as it's written. A relative one has the largest as 100, and is null where symmetry forbids the line. Brackets give the direction of the field that is absorbed. Only the main shares of the kinetic energy are given.", "The remaining notes are on the crystal's structure and ground state.", "The gap in r²SCAN+rVV10 is typically 20 to 30% too narrow, by our tests."], "caution": "The crystal's structure or ground state is in some doubt; see the notes after the results.", "values": {"infrared_active_lines": 8, "strongest_line_cm-1": 315, "its_intensity_km_per_mol": 1506, "total_intensity_km_per_mol": 2284, "highest_polar_longitudinal_frequency_cm-1": 439, "lines": [{"frequency_cm-1": 93, "symmetry": "E (⊥ c)", "relative_intensity": 0, "raman_active": true, "kinetic_energy": "Se 82%"}, {"frequency_cm-1": 119, "symmetry": "B1", "relative_intensity": null, "raman_active": true, "kinetic_energy": "Se 75%, Al 25%"}, {"frequency_cm-1": 123, "symmetry": "E (⊥ c)", "relative_intensity": 0, "raman_active": true, "kinetic_energy": "Se 83%"}, {"frequency_cm-1": 129, "symmetry": "B2 (∥ c)", "relative_intensity": 2, "raman_active": true, "kinetic_energy": "Se 86%"}, {"frequency_cm-1": 137, "symmetry": "A1", "relative_intensity": null, "raman_active": true, "kinetic_energy": "Se 100%"}, {"frequency_cm-1": 199, "symmetry": "A1", "relative_intensity": null, "raman_active": true, "kinetic_energy": "Se 100%"}, {"frequency_cm-1": 199, "symmetry": "A2", "relative_intensity": null, "raman_active": false, "kinetic_energy": "Se 100%"}, {"frequency_cm-1": 288, "symmetry": "B2 (∥ c)", "relative_intensity": 26, "raman_active": true, "kinetic_energy": "Mg 76%, Se 23%", "motion": "stretches Mg–Se"}, {"frequency_cm-1": 288, "symmetry": "E (⊥ c)", "relative_intensity": 9, "raman_active": true, "kinetic_energy": "Mg 76%, Se 22%", "motion": "stretches Mg–Se"}, {"frequency_cm-1": 315, "symmetry": "E (⊥ c)", "relative_intensity": 100, "raman_active": true, "kinetic_energy": "Al 73%, Se 24%", "motion": "stretches Al–Se"}, {"frequency_cm-1": 326, "symmetry": "B1", "relative_intensity": null, "raman_active": true, "kinetic_energy": "Al 75%, Se 25%", "motion": "stretches Al–Se"}, {"frequency_cm-1": 356, "symmetry": "E (⊥ c)", "relative_intensity": 1, "raman_active": true, "kinetic_energy": "Al 91%", "motion": "stretches Al–Se"}, {"frequency_cm-1": 420, "symmetry": "B2 (∥ c)", "relative_intensity": 14, "raman_active": true, "kinetic_energy": "Al 85%", "motion": "stretches Al–Se"}]}, "structure": {"cell": {"a": 5.442, "c": 11.75}, "sites": [["Mg", "2a", 0, 0, 0], ["Al", "4d", 0, 0.5, 0.25], ["Se", "8i", 0.231, 0.231, 0.3725]], "relaxed_in": "r²SCAN+rVV10", "starting_structure": "a calculated one from the Alexandria database"}, "ground_state": {"method": "r²SCAN+rVV10", "program": "dft", "energy_above_hull_meV_per_atom": 18, "magnetic_order": "none"}, "notes_on_the_results": {"notes": ["The Born charges, as means over directions and each element's atoms, are 1.99 for Mg, 2.41 for Al and −1.70 for Se. A line's dipole needn't follow from the mean Born charges, since their principal values run from 1.71 to 2.55 for Mg, from 1.81 to 2.71 for Al and from −2.39 to −0.98 for Se.", "The remaining notes are on the crystal's structure and ground state.", "The crystal lies 18 meV per atom above another structure of this formula, one built by analogy with a form of ZnAl₂Se₄, in space group I-4."]}, "run_times": {"this_property": ["r²SCAN+rVV10 finite-difference Γ-point phonons with their ground state (7 atoms, 75 k-points): 38 s on 16 vCPUs (Intel Xeon).", "r²SCAN DFPT permittivity and Born charges with their ground state (7 atoms, 75 k-points, further k-points of its own for the field's response): 17 s on 4 vCPUs (AMD EPYC).", "Together these used 11 vCPU-minutes."]}}